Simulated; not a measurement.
{"formula": "LuZn12", "space_group": "I4/mmm", "property": "optical response and colour of a metal", "method": {"name": "r²SCAN", "program": "dft", "known_error": "In our tests on 21 metals, its reflectance near 633 nm missed the measured one by 4 percentage points in the median, but by 19 to 28 in copper, TiN and AuAl₂, and in an earlier test by 38 in VN."}, "notes": ["The spectrum is that of independent particles, without local fields or spin–orbit coupling. The free electrons' damping isn't calculated, but taken as 0.1 eV. The transitions between bands are smeared by 0.1 eV, and their lifetimes, which would smooth peaks and dips, are left out.", "A reflectance is a flat surface's at normal incidence, and the colour is that of its mirror reflection in daylight. They and ε are means over polarisations. The film is free-standing and has that mean ε, and the sunlight is AM1.5G. The sphere is far smaller than the wavelength, and a value for a range is a mean over photon energy. The dip is the lowest clear local minimum from 390 to 750 nm, and its place is only rough.", "The lowest plasmon is taken as the first energy at which ε₁ rises through zero with an ε₂ under 2, or under 5 if that zero is sharp. The strongest peak of energy loss can lie far higher. Over 8 eV ε₁ often grazes zero, so the plasmon can be many eV wide, and another zero could have counted. Its energy hasn't been tested against measurement."], "values": {"unscreened_plasma_energy_of_free_electrons_eV": 5.98, "least_unscreened_plasma_energy_over_polarisations_eV": 5.23, "polarisation_of_plasmon_and_onset": "along c", "lowest_plasmon_eV": 12.47, "interband_onset_eV": null, "reflectance_percent": {"450 nm": 72, "550 nm": 66, "633 nm": 61, "650 nm": 60}, "permittivity_at_633_nm": {"ε1": 2.6, "ε2": 34}, "dip_in_reflectance": {"wavelength_nm": 660, "reflectance_percent": 60}, "interband_ε2": {"0.5 eV": 63, "0.75 eV": 56, "1 eV": 52, "1.25 eV": 34, "1.5 eV": 31, "2 eV": 35, "3 eV": 19, "5 eV": 4.3}, "colour_CIELAB": {"L*": 85, "a*": -2, "b*": -5, "C*": 5}, "sunlight_absorbed_by_an_opaque_piece_percent": 31, "daylight_through_a_10_nm_film_percent": 10, "width_of_hyperbolic_range_eV": 0.0, "absorption_of_a_small_sphere_in_water_um2_per_um3": {"400 to 700 nm": 7.8, "700 to 1350 nm": 3.7}, "mean_interband_ε2_from_800_to_2500_nm": 47}, "structure": {"cell": {"a": 8.699, "c": 5.114}, "sites": [["Lu", "2a", 0, 0, 0], ["Zn", "8f", 0.25, 0.25, 0.25], ["Zn", "8i", 0.3535, 0, 0], ["Zn", "8j", 0.284, 0.5, 0]], "relaxed_in": "r²SCAN", "starting_structure": "a calculated one from the Materials Project"}, "ground_state": {"method": "r²SCAN", "program": "dft", "energy_above_hull_meV_per_atom": 2, "magnetic_order": "none"}, "notes_on_the_results": {"notes": ["The free electrons' plasma energy is 5.98 eV (5.2 across c and 7.2 along c). The plasmon is given for light polarised along c, where the crystal conducts best. That polarisation's ε₁ first rises through zero at 2.03 eV, but with an ε₂ of 28 that is too damped to count as a plasmon. The lowest zero that is sharp, or has little loss, is the plasmon at 12.47 eV.", "Up to 8 eV, the mean ε₂ of the transitions between bands has a local peak of 38 at 2.2 eV. For light polarised along c, the ε₂ of the transitions between bands is already over 1 at 0.3 eV, the lowest energy that is looked at, so no onset is given. A clear window, in which it stays under 1 just above the plasmon, is looked for only where the plasmon lies under 5 eV.", "At 633 nm, by axis, ε is 4.5 + 38i across c and −1.3 + 26i along c. Depending on the polarisation, it reflects 62% across c and 59% along c, a contrast of 3 points.", "The absorption of a small sphere of it in water has no strong, clear peak between 0.5 and 5 eV, but rises to 66 μm² per μm³ by 5 eV. The sphere's plasmon needs ε₁ near −3.5 and a small ε₂.", "From 1.68 eV to 2.02 eV, ε₁ is negative for one polarisation and positive for another, and that is the widest of several such stretches. But to count as hyperbolic it has to be larger in size than ε₂ in both, and no such range is 0.05 eV wide. Within that stretch it comes nearest at 1.89 eV, where ε is 4.9 + 35i across c and −3.6 + 25i along c."]}, "run_times": {"this_property": ["r²SCAN single point with independent-particle optics (13 atoms, 320 k-points, 65 empty bands): 49 min on 4 vCPUs (AMD EPYC)."]}}